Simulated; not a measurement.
{"formula": "AgTe3", "space_group": "Im-3m", "property": "optical response and colour of a metal", "method": {"name": "r²SCAN+rVV10", "program": "dft", "known_error": "In our tests on 21 metals, its reflectance near 633 nm missed the measured one by 4 percentage points in the median, but by 19 to 28 in copper, TiN and AuAl₂, and in an earlier test by 38 in VN."}, "notes": ["The spectrum is that of independent particles, without local fields or spin–orbit coupling. The free electrons' damping isn't calculated, but taken as 0.1 eV. The transitions between bands are smeared by 0.1 eV, and their lifetimes, which would smooth peaks and dips, are left out.", "A reflectance is a flat surface's at normal incidence, and the colour is that of its mirror reflection in daylight. They and ε are means over polarisations. The film is free-standing and has that mean ε, and the sunlight is AM1.5G. The sphere is far smaller than the wavelength, and a value for a range is a mean over photon energy. The dip is the lowest clear local minimum from 390 to 750 nm, and its place is only rough.", "r²SCAN+rVV10 puts the filled d bands of Ag too high, so any transitions from them begin too low, in a true metal by some tenths of an eV.", "The lowest plasmon is taken as the first energy at which ε₁ rises through zero with an ε₂ under 2, or under 5 if that zero is sharp. The strongest peak of energy loss can lie far higher.", "The remaining notes are on the crystal's structure and ground state.", "The measured crystal that matches it was made under high pressure, and may be only metastable at normal pressure."], "structure": {"cell": {"a": 6.074}, "sites": [["Ag", "2a", 0, 0, 0], ["Te", "6b", 0, 0.5, 0.5]], "relaxed_in": "r²SCAN+rVV10", "starting_structure": "a measured one from the Crystallography Open Database"}, "values": {"unscreened_plasma_energy_of_free_electrons_eV": 6.81, "lowest_plasmon_eV": 2.89, "interband_onset_eV": null, "width_of_clear_window_above_plasmon_eV": 0.0, "reflectance_percent": {"450 nm": 49, "550 nm": 85, "633 nm": 89, "650 nm": 89}, "permittivity_at_633_nm": {"ε1": -17, "ε2": 4.3}, "dip_in_reflectance": {"wavelength_nm": 420, "reflectance_percent": 18}, "interband_ε2": {"0.5 eV": 73, "0.75 eV": 76, "1 eV": 29, "1.25 eV": 14, "1.5 eV": 7.8, "2 eV": 3.5, "3 eV": 3.5, "5 eV": 4.2}, "plasmonic_quality_−ε1/ε2_at_633_nm": 3.8, "colour_CIELAB": {"L*": 94, "a*": -9, "b*": 29, "C*": 30}, "sunlight_absorbed_by_an_opaque_piece_percent": 18, "daylight_through_a_10_nm_film_percent": 54, "absorption_of_a_small_sphere_in_water_um2_per_um3": {"400 to 700 nm": 37, "700 to 1350 nm": 1.3}, "mean_interband_ε2_from_800_to_2500_nm": 36}, "ground_state": {"method": "r²SCAN+rVV10", "program": "dft", "energy_above_hull_meV_per_atom": 11, "magnetic_order": "none"}, "notes_on_the_results": {"notes": ["With the transitions between bands, the lowest plasmon lies at 2.89 eV, where the mean ε₁ rises through zero and ε₂, with the free electrons' part, is 2.7. With such a loss a zero counts only if its width is under a fifth of its energy, and this one's width is 0.30 eV, which depends on the assumed damping.", "Up to 8 eV, the mean ε₂ of the transitions between bands has local peaks of 14 at 3.7 eV and 5.6 at 5.7 eV. It is already over 1 at 0.3 eV, the lowest energy that is looked at, so no onset is given. It is over 1 at the plasmon, so no clear window, in which it would stay under 1, opens there.", "Between 0.5 and 5 eV, a small sphere of it in water absorbs with its most prominent peak at 2.66 eV, where its cross-section for each volume is 128 μm² per μm³ and ε is −3.6 + 2.2i. The sphere's plasmon needs ε₁ near −3.5 and a small ε₂.", "The remaining notes are on the crystal's structure and ground state.", "The crystal's relaxation began in space group R3m with 4 atoms in the primitive cell, and ended within 0.03 Å of the higher symmetry of space group Im-3m."]}, "run_times": {"this_property": ["r²SCAN+rVV10 single point with independent-particle optics (4 atoms, 8×8×8 k-mesh, 32 empty bands): 42 min on 4 vCPUs (AMD EPYC)."]}}